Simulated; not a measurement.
{"property": "adsorption energy", "adsorbate": "WF6", "adsorbate_name": "tungsten hexafluoride", "adsorbate_formula": "F6W", "surface": "a free sheet of graphene", "series": ["Adsorption of compounds of W on a free sheet of graphene, changing the ligands", "Adsorption of the compounds MF6 on a free sheet of graphene, changing the central atom M", "Adsorption of WF6 on layered materials, changing the material"], "definition": "The energy of the slab with one adsorbate, less those of the relaxed clean slab and the free adsorbate, so that a negative one means binding. It has no zero-point, thermal or spin–orbit term.", "method": "Plane-wave PAW DFT, with a dipole correction and Gaussian smearing of 0.2 eV, extrapolated to none. r²SCAN+rVV10 relaxed the slabs at a cutoff of 570 eV with a shifted 3×3 mesh. rev-vdW-DF2 and RPBE-D3 are self-consistent single points on those structures, at 510 eV. D3 is the dftd3 library's, with zero damping for RPBE. The free adsorbate is in a box, at Γ with 0.01 eV of smearing. The DFT code's cutoffs are the middle of a smooth edge, and its single points have its search for lower electronic states. The slab's runs have no spin, and that with the adsorbate was tested for a magnetic state.", "slab": "The sheet has the bulk crystal's lattice, and one atom is held so that it can't drift. Its cell has 50 C, and one adsorbate on one side, which is 0.77 per nm².", "search": "The learned potential PET-MAD with D3 and another learned potential proposed poses from 240 starts and 48 further moves. DFT took a few steps in 9 trials, and went on to relax 4. The search was for the whole molecule, and didn't look for its reactions, whose products may lie much lower. Starts were put in contact, so a barrier may lie between the gas and a structure here.", "known_errors": "Against 9 measured energies of hydrocarbons, N₂ and CO on graphite or graphene, r²SCAN+rVV10 passed our check. It missed them by 0.01 eV on average (3% of their mean), and changes between like cases by 0.02 eV (7%). The other methods' errors in the energies were 6% in rev-vdW-DF2 and 6% in RPBE-D3. None of those adsorbates had F or W, so this case counts as unchecked. In 76 adsorptions of molecules on silicon and, less often, its oxide and nitride, mostly weak ones, the mean differences from our values corrected to CCSD(T) were 8% (0.05 eV) for r²SCAN+rVV10, 10% for rev-vdW-DF2, 12% for ωB97M-V, 15% for RPBE-D3 and 17% for HSE06-D3. In 70 random cases, two searches that were at least as thorough as this one differed by over 0.05 eV in five (by up to 1.2 eV, or about 50%), and in a sixth only one of them found a minimum with the molecule whole. So a lower structure is missed in a few per cent or more. In 25 cases, 1.3 to 2 times the area moved the energy by 0.02 eV on average (1%), and 0.19 at most. In 27 cases on nine crystalline faces, a slab half as thick again moved it by 0.01 eV on average (1%) and 0.08 at most, but on rutile TiO₂(110) the thickness moved it by up to 0.3 eV (12%).", "adsorption_energy_eV": {"r²SCAN+rVV10": -0.34, "rev-vdW-DF2": -0.31, "RPBE-D3": -0.35}, "agreement": "The 3 functionals agree on the sign. They span 0.04 eV, or 12% of r²SCAN+rVV10's value.", "in_r²SCAN+rVV10": {"geometry": {"about": "A bond here is a distance within 0.4 Å of the sum of two covalent radii, or 0.3 Å with H.", "binding": "No atom of it is within bonding distance of the surface, and it has no ordinary hydrogen bond.", "pair_that_comes_nearest_to_a_bond_ang": {"adsorbate W to surface C": 4.01}, "height_of_its_lowest_F_over_the_outermost_C_ang": 2.91, "its_most_changed_bonds_free_and_adsorbed_ang": {"W–F": [[1.838, 1.851], [1.838, 1.851], [1.838, 1.851], [1.838, 1.843]]}, "largest_move_in_the_slab_but_for_H_ang": {"C": 0.01}, "shortest_distance_to_its_periodic_images_ang": 9.66}, "parts_of_the_energy_eV": {"straining_the_slab": 0.0, "straining_the_adsorbate": 0.01, "joining_the_two_in_those_shapes": -0.35}, "rVV10's_term_within_the_whole_eV": -0.2, "bader_charges_e": {"net_on_the_adsorbate's_atoms": -0.17}, "dipole_of_the_free_adsorbate_debye": 0.0, "work_function_clean_and_covered_eV": [4.27, 5.21], "other_relaxed_structures": [{"binding": "No atom of it is within bonding distance of the surface, and it has no ordinary hydrogen bond.", "energy_from_the_same_zero_eV": -0.31}], "structure": {"about": "In Å, from the slab's nearest atom, with z along the outward normal.", "cell_ang": [[12.274, 0.0, 0.0], [-6.137, 10.629, 0.0], [0.0, 0.0, 21.0]], "adsorbate": ["W 2.44 -1.40 3.99", "F 2.43 0.11 5.05", "F 2.45 -2.90 2.92", "F 1.13 -2.17 5.04", "F 3.75 -2.15 5.05", "F 1.13 -0.65 2.92", "F 3.74 -0.64 2.92"], "nearest_atoms_of_the_slab": ["C 0.00 0.00 0.00", "C 4.91 0.00 0.00", "C 2.45 -4.25 0.00", "C 3.68 0.71 0.00", "C 1.23 0.71 0.00", "C 0.00 -1.42 0.00", "C 1.23 -3.54 0.00", "C 3.68 -3.54 -0.01", "C 4.91 -1.42 0.00", "C 2.45 0.00 -0.01", "C 1.23 -2.13 -0.01", "C 3.68 -2.13 -0.01", "C 2.45 -1.42 -0.01"]}}, "orbital_levels_from_the_vacuum_eV": {"about": "An empty level within 1.2 eV of the vacuum is left out.", "r²SCAN+rVV10": {"free_adsorbate": {"highest_filled": -11.17, "lowest_empty": -5.23}}}, "runs_below": "They are those on the slab with its adsorbate, and any that ran out of memory. The references' had like inputs, and are left out with their warnings. The first steps were stopped after six on purpose, which the DFT code can call a failure.", "run_times": ["relaxations with a learned potential, and not DFT (57 atoms): 25 s on one shared H100.", "search for poses with the learned potential PET-MAD-S 1.6.0 and D3 (57 atoms): 885 s on 16 vCPUs (AMD EPYC).", "r²SCAN+rVV10 first steps from several poses in the DFT code, 3 runs (57 atoms): 103 to 533 s each on 8 vCPUs (AMD EPYC).", "r²SCAN+rVV10 relaxation, 4 runs (57 atoms): 175 to 482 s each on 8 vCPUs (AMD EPYC).", "r²SCAN+rVV10 single point, 2 runs (57 atoms): 125 to 325 s each on 8 vCPUs (AMD EPYC).", "rev-vdW-DF2 and RPBE single points (57 atoms): 78 s on 8 vCPUs (AMD EPYC)."]}